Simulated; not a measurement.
{"formula": "C10H10O4", "space_group": "P-1", "property": "band gap", "method": {"name": "HSE06, without phonons or spin–orbit coupling, but for the values that name the coupling", "program": "dft", "known_error": "In our tests on crystals of molecules or rare-gas atoms, HSE06's gap was 2 to 4.6 eV narrower than our G₀W₀'s and 3.8 narrower than one measured band gap, though 0.3 above one edge of absorption."}, "notes": ["HSE06's band edges were sought on its k-mesh, at points where the ground state's bands lie at or near their edges, and where its own levels pointed to a narrower gap. So a place that symmetry doesn't fix is usually taken from those bands, and is only rough.", "Coordinates of k are in the reciprocal axes of the conventional cell."], "structure": {"cell": {"a": 6.771, "b": 8.151, "c": 8.335, "alpha": 77.99, "beta": 88.75, "gamma": 88.37}, "sites": [["C", "2i", 0.0394, 0.2471, 0.4651], ["C", "2i", 0.0814, 0.8259, 0.8964], ["C", "2i", 0.1201, 0.6728, 0.824], ["C", "2i", 0.1507, 0.7085, 0.6375], ["C", "2i", 0.1917, 0.3686, 0.4114], ["C", "2i", 0.2903, 0.565, 0.9122], ["C", "2i", 0.2975, 0.396, 0.8816], ["C", "2i", 0.3136, 0.4732, 0.3631], ["C", "2i", 0.3074, 0.2558, 0.8563], ["C", "2i", 0.304, 0.8392, 0.5793], ["H", "2i", -0.0166, 0.602, 0.8493], ["H", "2i", 0.0011, 0.2437, 0.5939], ["H", "2i", 0.083, 0.9757, 0.1239], ["H", "2i", 0.0953, 0.1226, 0.4553], ["H", "2i", 0.2103, 0.5924, 0.6061], ["H", "2i", 0.2754, 0.5605, 0.0439], ["H", "2i", 0.3175, 0.1304, 0.8369], ["H", "2i", 0.4194, 0.5685, 0.3225], ["H", "2i", 0.4302, 0.627, 0.8742], ["H", "2i", 0.4501, 0.9472, 0.3893], ["O", "2i", 0.0435, 0.0653, 0.1878], ["O", "2i", 0.1534, 0.8405, 0.0265], ["O", "2i", 0.3466, 0.8593, 0.4225], ["O", "2i", 0.3801, 0.9191, 0.671]], "relaxed_in": "r²SCAN+rVV10", "starting_structure": "a measured one from the Crystallography Open Database"}, "values": {"band_gap_eV": 5.97, "gap_type": "indirect, but nearly direct", "valence_top_at": "near k = (−0.05, 0.22, 0.38)", "conduction_bottom_at": "zone-boundary point k = (0, 0.5, 0.5)", "least_direct_gap_eV": 5.99, "least_direct_gap_at": "near k = (0.08, 0.23, 0.44)", "band_gap_with_spin_orbit_eV": 5.97}, "ground_state": {"method": "r²SCAN+rVV10", "program": "dft", "energy_above_hull_meV_per_atom": 326, "band_gap_eV": 4.89, "magnetic_order": "none"}, "notes_on_the_results": {"notes": ["At their nearest, the two edges' k-points lie 0.23 Å⁻¹ apart.", "Spin–orbit coupling doesn't change the gap in r²SCAN on this structure, and so is taken not to change HSE06's.", "The remaining notes are on the crystal's structure and ground state.", "Its volume ends 5% smaller than in the measured structure from which it began. The calculation leaves out thermal and zero-point expansion."]}, "run_times": {"this_property": ["HSE06 single point with band energies (48 atoms, 12 k-points, bands at 9 k-points): 32 s on 16 vCPUs (Intel Xeon).", "r²SCAN single point, 2 runs (48 atoms): 6 s (24 k-points) and 19 s (90 k-points) on 16 vCPUs (Intel Xeon).", "r²SCAN single point with band energies, 3 runs (48 atoms, 24 k-points): from 10 s (bands at 15 k-points) to 39 s (bands at 107 k-points) on 16 vCPUs (Intel Xeon), summing to 69 s.", "r²SCAN+SOC single point with band energies (48 atoms, 24 k-points, with a search for the band edges over many further k-points): 36 s on 16 vCPUs (Intel Xeon).", "Together these used 43 vCPU-minutes.", "Of these, the runs added for a study of the band edges with spin–orbit coupling (methods run: r²SCAN, r²SCAN+SOC) used 35 vCPU-minutes.", "A calculation may also rest on runs that weren't added for it."]}}